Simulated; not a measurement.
{"material": "TiNi₂Ga on 6H-SiC(0001)", "family": "contacts to silicon carbide", "design": {"semiconductor": "6H-SiC", "face": "(0001)", "contact": "TiNi2Ga"}, "name": "TiNi₂Ga on 6H-SiC(0001)", "semiconductor": "6H-SiC", "semiconductor_face": "(0001)", "contact": "TiNi2Ga", "contact_structure": "relaxed from COD 1522461", "contact_space_group": "Fm-3m", "spin": "none, so any magnetic order is left out", "terminating_element": null, "segregated_element": null, "method": "Periodic cells of alternating semiconductor and contact, each with two interfaces and its own orientation of the contact, which takes the strain. The learned potential PET-MAD chose each cell's endings and arrangement. Our DFT code then relaxed all but the semiconductor's middle in r²SCAN (PAW, 480 eV). A barrier joins r²SCAN's Fermi level to the bulk's HSE06 band edges through the electrostatic potential in that middle, with spin–orbit coupling in the valence edge. It is the named face's, and the interface energy is the mean of that face's and the opposite one's. The interface energy is against the bulk semiconductor and the strained contact, whose strain energy is the learned potential's, at the chemical potentials given, which are in the middle of any range that is left free, and against the pure element for any added atoms. That with no reservoir has each cell at the potentials that favour it least, of those that the two crystals allow. A relaxation has settled once its forces are under 0.12 eV/Å and the next step promises under 0.03 eV, or once they are under 0.35 eV/Å and two steps have gained under 0.03 eV.", "check_against_measurements": {"summary": "This method failed its comparison with measurements on such contacts. Against 8 published barriers of cleanly laid or reacted contacts on bare 6H-SiC, it was 0.39 eV off (root mean square), and 0.18 eV too high on average. Seven more, on oxygen-covered 3C-SiC, were 0.71 eV too low. Over all 15, the difference between two contacts was 0.51 eV off, which is worse than the 0.41 eV of predicting none, and had the right sign in only 12 of 23 pairs that differ by 0.2 eV or more. Most compounds, and interface energies, are unchecked. The calculated gaps are 0.11 to 0.14 eV under the measured ones in Hara's thesis (Kyoto University). So these values are this method's, and aren't known to be a real contact's.", "properties": {}}, "notes": ["with one cell, the barrier is that of the arrangement found, and another search could give a different one", "on this polar face the barrier is rough, as the potential's slope in the semiconductor's middle is followed in a straight line to the face", "every interface is clean and at 0 K; the search lets the outer 3 to 4 Å of each crystal mix, which for a reactive metal can take up most or all of the contact, as that may be only 11 Å thick", "the search is short and can miss the lowest arrangement, and the barriers have no image lowering or band bending", "the k-mesh is shifted to leave out the zone's centre, so states at a band's very edge aren't sampled; a negative barrier means that the Fermi level lies in the band, and its size is rough", "VASP supplied the band edges' small steps from the k-mesh to the true extrema, and the spin–orbit shift", "the search could add or remove outer atoms, so the element that meets the contact needn't be the one that usually ends this face"], "electron_barrier_eV": 0.68, "hole_barrier_eV": 2.23, "hse06_band_gap_eV": 2.91, "interface_energy_J_per_m2": 1.86, "interface_energy_with_no_reservoir_J_per_m2": 2.52, "values_are": "means over the cells", "cells_without_a_result": 0, "barrier_standard_error_eV": 0.27, "barrier_standard_error_is": "from the 0.27 eV by which such a contact's cells usually scatter", "chemical_potentials_against_the_elements_eV": {"Si": -0.36, "C": -0.36, "Ti": -0.75, "Ni": -0.37, "Ga": -0.75}, "cells": [{"contact_face": "(111)", "contact_strains_percent": [-1.3, -1.3], "area_angstrom2": 57.4, "formula": "C63Ga16Ni35Si70Ti16", "electron_barrier_eV": 0.68, "hole_barrier_eV": 2.23, "interface_energy_J_per_m2": 1.86, "rough_electron_barrier_at_the_opposite_face_eV": 1.15, "k_mesh": [4, 4, 1], "largest_force_eV_per_angstrom": 0.078, "relaxation_settled": true, "thickest_mixed_layer_angstrom": 0.0, "contact_atoms": 67, "contact_atoms_over_3.6_angstrom_from_the_semiconductors": 43, "structure_from_the_learned_potential": {"lattice_angstrom": [[-1.538, 7.993, 0.0], [-6.153, -5.329, 0.0], [0.211, 1.801, 38.95]], "species": ["Ga", "Ga", "Ga", "Ga", "Ni", "Ni", "Ni", "Ni", "Ti", "Ti", "Ti", "Ti", "Ni", "Ni", "Ni", "Ni", "Si", "Si", "Si", "Si", "Si", "Si", "Si", "C", "C", "C", "C", "C", "C", "C", "Si", "Si", "Si", "Si", "Si", "Si", "Si", "C", "C", "C", "C", "C", "C", "C", "Si", "Si", "Si", "Si", "Si", "Si", "Si", "C", "C", "C", "C", "C", "C", "C", "Si", "Si", "Si", "Si", "Si", "Si", "Si", "C", "C", "C", "C", "C", "C", "C", "Si", "Si", "Si", "Si", "Si", "Si", "Si", "C", "C", "C", "C", "C", "C", "C", "Si", "Si", "Si", "Si", "Si", "Si", "Si", "C", "C", "C", "C", "C", "C", "C", "Si", "Si", "Si", "Si", "Si", "Si", "Si", "C", "C", "C", "C", "C", "C", "C", "Si", "Si", "Si", "Si", "Si", "Si", "Si", "C", "C", "C", "C", "C", "C", "C", "Si", "Si", "Si", "Si", "Si", "Si", "Si", "C", "C", "C", "C", "C", "C", "C", "Si", "Si", "Si", "Si", "Si", "Si", "Si", "Ni", "Ni", "Ni", "Ni", "Ni", "Ga", "Ga", "Ga", "Ga", "Ni", "Ni", "Ti", "Ti", "Ti", "Ti", "Ni", "Ni", "Ni", "Ni", "Ga", "Ga", "Ga", "Ga", "Ni", "Ni", "Ni", "Ni", "Ti", "Ti", "Ti", "Ti", "Ni", "Ni", "Ni", "Ni", "Ga", "Ga", "Ga", "Ga", "Ni", "Ni", "Ni", "Ni", "Ti", "Ti", "Ti", "Ti", "Ni", "Ni", "Ni", "Ni"], "cartesian_positions_angstrom": [[-4.617, -0.889, -16.118], [-5.455, 3.164, -16.067], [-1.553, 1.684, -16.068], [-2.223, 5.801, -16.074], [-5.825, 1.0, -15.209], [-2.377, -0.793, -15.203], [-5.648, -2.878, -15.206], [-3.079, 3.55, -15.17], [-6.161, -5.332, -14.318], [-3.488, -2.943, -14.221], [-3.405, 1.117, -14.225], [-6.959, -0.844, -14.227], [-4.617, -0.888, -13.615], [-1.4, 2.293, -13.583], [-2.826, 5.625, -13.584], [-5.003, 2.728, -13.58], [-3.077, 3.548, -12.553], [-5.857, -2.219, -12.275], [-5.142, 0.852, -12.272], [-2.842, -1.302, -12.275], [-1.365, 6.384, -12.159], [-1.492, 0.657, -12.153], [-6.386, 3.617, -12.154], [-3.077, 3.551, -10.55], [-4.665, 0.881, -10.405], [-3.057, -1.731, -10.406], [-6.123, -1.818, -10.407], [-1.55, 6.236, -10.306], [-1.516, 0.889, -10.301], [-6.165, 3.532, -10.302], [-1.537, 4.412, -9.838], [-4.592, 4.456, -9.837], [-3.103, 1.787, -9.835], [-4.615, -0.89, -9.774], [-1.542, -0.885, -9.685], [-6.149, -3.552, -9.684], [-6.156, 1.77, -9.684], [-1.541, 4.424, -7.919], [-4.602, 4.445, -7.918], [-3.09, 1.785, -7.918], [-4.616, -0.889, -7.884], [-1.541, -0.887, -7.827], [-6.151, -3.552, -7.827], [-6.155, 1.774, -7.827], [-4.61, 2.673, -7.244], [-1.55, 2.663, -7.245], [-3.072, 5.318, -7.246], [-4.6, -2.663, -7.24], [-3.088, 0.011, -7.241], [-6.16, -0.015, -7.241], [-0.001, -0.0, -7.202], [-4.608, -2.664, -5.347], [-6.159, -0.008, -5.348], [-3.082, 0.007, -5.348], [-4.614, 2.668, -5.349], [-0.001, -0.0, -5.325], [-1.544, 2.665, -5.35], [-3.076, 5.324, -5.351], [-6.153, -3.549, -4.719], [-1.542, 4.438, -4.717], [-4.616, -0.888, -4.719], [-6.151, 1.773, -4.719], [-1.543, -0.89, -4.719], [-3.078, 1.78, -4.717], [-4.612, 4.44, -4.717], [-6.153, -3.553, -2.831], [-1.538, 4.441, -2.831], [-4.615, -0.888, -2.831], [-6.153, 1.776, -2.831], [-1.538, -0.888, -2.831], [-3.077, 1.776, -2.831], [-4.615, 4.441, -2.831], [-1.538, 0.888, -2.204], [-3.077, 3.553, -2.204], [-6.153, -1.776, -2.204], [-1.538, 6.217, -2.204], [-3.077, -1.776, -2.204], [-4.615, 0.888, -2.204], [-6.153, 3.553, -2.204], [-1.538, 0.888, -0.317], [-3.077, 3.553, -0.317], [-6.153, -1.776, -0.317], [-1.538, 6.217, -0.317], [-3.077, -1.776, -0.317], [-4.615, 0.888, -0.317], [-6.153, 3.553, -0.317], [-4.615, -2.664, 0.314], [-6.153, 0.0, 0.314], [-3.077, 0.0, 0.314], [-4.615, 2.664, 0.314], [0.0, 0.0, 0.314], [-1.538, 2.664, 0.314], [-3.077, 5.329, 0.314], [-4.615, -2.664, 2.206], [-6.153, 0.0, 2.206], [-3.077, 0.0, 2.206], [-4.615, 2.664, 2.206], [0.0, 0.0, 2.206], [-1.538, 2.664, 2.206], [-3.077, 5.329, 2.206], [-1.538, 0.888, 2.831], [-3.077, 3.553, 2.831], [-6.153, -1.776, 2.831], [-1.538, 6.217, 2.831], [-3.077, -1.776, 2.831], [-4.615, 0.888, 2.831], [-6.153, 3.553, 2.831], [-1.539, 0.894, 4.722], [-3.08, 3.553, 4.731], [-6.15, -1.777, 4.72], [-1.537, 6.224, 4.724], [-3.079, -1.776, 4.73], [-4.616, 0.884, 4.731], [-6.153, 3.55, 4.722], [-6.149, -3.552, 5.337], [-1.532, 4.444, 5.331], [-4.617, -0.893, 5.356], [-6.15, 1.778, 5.352], [-1.54, -0.88, 5.338], [-3.081, 1.773, 5.349], [-4.625, 4.439, 5.349], [-1.525, 4.446, 7.217], [-6.147, -3.552, 7.225], [-1.539, -0.876, 7.234], [-3.079, 1.766, 7.255], [-4.632, 4.441, 7.255], [-6.143, 1.785, 7.263], [-4.624, -0.9, 7.268], [-3.074, 5.329, 7.793], [-1.526, 2.662, 7.826], [-6.15, -5.311, 7.857], [-6.15, 0.009, 7.872], [-3.088, -0.018, 7.878], [-4.597, 2.67, 7.887], [-4.643, -2.673, 7.914], [-3.079, 5.327, 9.654], [-1.523, 2.672, 9.695], [-6.156, -5.298, 9.766], [-6.151, 0.012, 9.789], [-3.101, -0.03, 9.808], [-4.594, 2.673, 9.826], [-4.691, -2.696, 9.874], [-1.5, -0.925, 10.291], [-1.567, 4.429, 10.298], [-4.601, 4.498, 10.357], [-6.155, 1.839, 10.384], [-2.987, 1.751, 10.398], [-4.669, -0.923, 10.5], [-6.286, -3.579, 10.565], [-2.898, 5.333, 11.932], [-6.454, 0.306, 11.94], [-3.975, 3.031, 11.976], [-2.946, -0.718, 11.991], [-1.844, 1.456, 12.456], [-2.092, 7.439, 12.829], [-1.41, 3.682, 12.896], [-3.569, -3.052, 12.937], [-4.286, 0.943, 13.0], [-5.092, -1.286, 13.399], [-5.984, 2.609, 13.505], [-6.061, -3.53, 14.178], [-3.568, 3.171, 14.427], [-6.77, 0.414, 14.418], [-2.751, -0.862, 14.437], [-3.664, -3.056, 15.33], [-0.471, -0.402, 15.318], [-4.418, 0.899, 15.379], [-1.326, 3.571, 15.393], [-5.901, 2.698, 16.087], [-2.885, 5.364, 16.134], [-5.169, -1.304, 16.078], [-2.111, 1.334, 16.104], [-6.693, 0.48, 16.937], [-3.632, 3.121, 16.996], [-5.94, -3.532, 16.764], [-2.914, -0.87, 17.011], [-1.309, 3.56, 17.833], [-4.41, 0.912, 17.85], [-0.556, -0.401, 17.81], [-3.667, -3.099, 17.825], [-5.947, 2.657, 18.712], [-2.877, 5.355, 18.679], [-5.148, -1.298, 18.717], [-2.12, 1.359, 18.708], [-6.73, 0.444, 19.527], [-3.644, 3.149, 19.543], [-5.946, -3.534, 19.47], [-2.846, -0.869, 19.55], [-1.342, 3.543, 20.368], [-4.409, 0.912, 20.314], [-0.524, -0.42, 20.35], [-3.659, -3.059, 20.364], [-2.112, 1.322, 21.24], [-5.196, -1.284, 21.237], [-2.869, 5.351, 21.238], [-5.913, 2.69, 21.234], [-6.765, 0.463, 22.112], [-3.609, 3.177, 22.116], [-5.941, -3.53, 21.984], [-2.843, -0.911, 22.125]]}, "structure_relaxed_in_r2scan": {"lattice_angstrom": [[-1.538, 7.993, 0.0], [-6.153, -5.329, 0.0], [0.22, 1.809, 38.956]], "species": ["Ga", "Ga", "Ga", "Ga", "Ni", "Ni", "Ni", "Ni", "Ti", "Ti", "Ti", "Ti", "Ni", "Ni", "Ni", "Ni", "Si", "Si", "Si", "Si", "Si", "Si", "Si", "C", "C", "C", "C", "C", "C", "C", "Si", "Si", "Si", "Si", "Si", "Si", "Si", "C", "C", "C", "C", "C", "C", "C", "Si", "Si", "Si", "Si", "Si", "Si", "Si", "C", "C", "C", "C", "C", "C", "C", "Si", "Si", "Si", "Si", "Si", "Si", "Si", "C", "C", "C", "C", "C", "C", "C", "Si", "Si", "Si", "Si", "Si", "Si", "Si", "C", "C", "C", "C", "C", "C", "C", "Si", "Si", "Si", "Si", "Si", "Si", "Si", "C", "C", "C", "C", "C", "C", "C", "Si", "Si", "Si", "Si", "Si", "Si", "Si", "C", "C", "C", "C", "C", "C", "C", "Si", "Si", "Si", "Si", "Si", "Si", "Si", "C", "C", "C", "C", "C", "C", "C", "Si", "Si", "Si", "Si", "Si", "Si", "Si", "C", "C", "C", "C", "C", "C", "C", "Si", "Si", "Si", "Si", "Si", "Si", "Si", "Ni", "Ni", "Ni", "Ni", "Ni", "Ga", "Ga", "Ga", "Ga", "Ni", "Ni", "Ti", "Ti", "Ti", "Ti", "Ni", "Ni", "Ni", "Ni", "Ga", "Ga", "Ga", "Ga", "Ni", "Ni", "Ni", "Ni", "Ti", "Ti", "Ti", "Ti", "Ni", "Ni", "Ni", "Ni", "Ga", "Ga", "Ga", "Ga", "Ni", "Ni", "Ni", "Ni", "Ti", "Ti", "Ti", "Ti", "Ni", "Ni", "Ni", "Ni"], "cartesian_positions_angstrom": [[-4.6, -0.873, -16.126], [-5.397, 3.135, -16.053], [-1.535, 1.739, -16.058], [-2.244, 5.798, -16.065], [-5.852, 0.99, -15.256], [-2.375, -0.779, -15.215], [-5.641, -2.831, -15.187], [-3.058, 3.578, -15.146], [-6.163, -5.304, -14.315], [-3.531, -2.982, -14.159], [-3.381, 1.1, -14.203], [-6.948, -0.764, -14.142], [-4.604, -0.897, -13.626], [-1.385, 2.311, -13.582], [-2.849, 5.669, -13.575], [-5.026, 2.679, -13.58], [-3.088, 3.554, -12.557], [-5.85, -2.222, -12.276], [-5.12, 0.824, -12.266], [-2.854, -1.3, -12.26], [-1.364, 6.406, -12.162], [-1.512, 0.667, -12.161], [-6.383, 3.594, -12.148], [-3.08, 3.55, -10.555], [-4.668, 0.872, -10.4], [-3.06, -1.726, -10.399], [-6.115, -1.822, -10.407], [-1.546, 6.24, -10.314], [-1.518, 0.887, -10.31], [-6.166, 3.529, -10.303], [-1.535, 4.412, -9.849], [-4.592, 4.455, -9.839], [-3.104, 1.786, -9.838], [-4.616, -0.893, -9.764], [-1.542, -0.883, -9.689], [-6.148, -3.554, -9.688], [-6.155, 1.765, -9.684], [-1.54, 4.426, -7.92], [-4.603, 4.444, -7.915], [-3.088, 1.784, -7.914], [-4.615, -0.89, -7.875], [-1.538, -0.887, -7.828], [-6.151, -3.554, -7.827], [-6.154, 1.772, -7.824], [-4.609, 2.672, -7.247], [-1.549, 2.665, -7.25], [-3.071, 5.318, -7.251], [-4.601, -2.664, -7.242], [-3.085, 0.01, -7.244], [-6.159, -0.015, -7.243], [0.0, -0.002, -7.206], [-4.606, -2.666, -5.346], [-6.158, -0.009, -5.347], [-3.081, 0.007, -5.347], [-4.612, 2.668, -5.349], [0.0, -0.001, -5.326], [-1.543, 2.664, -5.35], [-3.074, 5.324, -5.351], [-6.152, -3.55, -4.721], [-1.541, 4.437, -4.719], [-4.615, -0.889, -4.722], [-6.151, 1.773, -4.721], [-1.542, -0.89, -4.722], [-3.078, 1.779, -4.72], [-4.611, 4.44, -4.719], [-6.153, -3.553, -2.831], [-1.538, 4.441, -2.831], [-4.615, -0.888, -2.831], [-6.153, 1.776, -2.831], [-1.538, -0.888, -2.831], [-3.077, 1.776, -2.831], [-4.615, 4.441, -2.831], [-1.538, 0.888, -2.204], [-3.077, 3.553, -2.204], [-6.153, -1.776, -2.204], [-1.538, 6.217, -2.204], [-3.077, -1.776, -2.204], [-4.615, 0.888, -2.204], [-6.153, 3.553, -2.204], [-1.538, 0.888, -0.317], [-3.077, 3.553, -0.317], [-6.153, -1.776, -0.317], [-1.538, 6.217, -0.317], [-3.077, -1.776, -0.317], [-4.615, 0.888, -0.317], [-6.153, 3.553, -0.317], [-4.615, -2.664, 0.314], [-6.153, 0.0, 0.314], [-3.077, 0.0, 0.314], [-4.615, 2.664, 0.314], [0.0, 0.0, 0.314], [-1.538, 2.664, 0.314], [-3.077, 5.329, 0.314], [-4.615, -2.664, 2.206], [-6.153, 0.0, 2.206], [-3.077, 0.0, 2.206], [-4.615, 2.664, 2.206], [0.0, 0.0, 2.206], [-1.538, 2.664, 2.206], [-3.077, 5.329, 2.206], [-1.538, 0.888, 2.831], [-3.077, 3.553, 2.831], [-6.153, -1.776, 2.831], [-1.538, 6.217, 2.831], [-3.077, -1.776, 2.831], [-4.615, 0.888, 2.831], [-6.153, 3.553, 2.831], [-1.542, 0.893, 4.719], [-3.081, 3.553, 4.728], [-6.153, -1.776, 4.715], [-1.54, 6.223, 4.721], [-3.081, -1.776, 4.726], [-4.619, 0.885, 4.728], [-6.156, 3.551, 4.717], [-6.152, -3.551, 5.336], [-1.534, 4.445, 5.333], [-4.62, -0.892, 5.356], [-6.153, 1.779, 5.353], [-1.543, -0.879, 5.341], [-3.082, 1.773, 5.353], [-4.626, 4.439, 5.349], [-1.532, 4.449, 7.215], [-6.154, -3.55, 7.218], [-1.546, -0.876, 7.231], [-3.081, 1.766, 7.253], [-4.633, 4.44, 7.246], [-6.151, 1.786, 7.256], [-4.629, -0.897, 7.26], [-3.08, 5.33, 7.8], [-1.531, 2.665, 7.835], [-6.158, -5.307, 7.861], [-6.155, 0.011, 7.879], [-3.097, -0.019, 7.889], [-4.603, 2.669, 7.89], [-4.645, -2.672, 7.913], [-3.093, 5.333, 9.657], [-1.531, 2.681, 9.702], [-6.169, -5.292, 9.757], [-6.154, 0.009, 9.787], [-3.109, -0.022, 9.806], [-4.609, 2.668, 9.814], [-4.683, -2.695, 9.85], [-1.513, -0.914, 10.299], [-1.571, 4.439, 10.295], [-4.614, 4.484, 10.363], [-6.179, 1.84, 10.382], [-2.991, 1.755, 10.421], [-4.681, -0.938, 10.547], [-6.274, -3.563, 10.564], [-2.925, 5.298, 11.892], [-6.532, 0.381, 11.971], [-3.988, 3.004, 12.002], [-2.903, -0.734, 12.032], [-1.869, 1.44, 12.491], [-2.105, 7.407, 12.845], [-1.407, 3.683, 12.882], [-3.576, -3.1, 12.956], [-4.313, 0.912, 13.001], [-5.11, -1.33, 12.963], [-6.012, 2.603, 13.492], [-6.022, -3.483, 14.107], [-3.559, 3.138, 14.417], [-6.697, 0.388, 14.411], [-2.812, -0.899, 14.414], [-3.595, -3.107, 15.383], [-0.462, -0.408, 15.278], [-4.359, 0.888, 15.408], [-1.314, 3.577, 15.394], [-5.901, 2.677, 16.078], [-2.845, 5.364, 16.124], [-5.145, -1.339, 16.079], [-2.059, 1.334, 16.092], [-6.667, 0.455, 16.92], [-3.622, 3.107, 16.956], [-5.915, -3.546, 16.755], [-2.871, -0.87, 16.96], [-1.292, 3.566, 17.828], [-4.388, 0.898, 17.848], [-0.536, -0.409, 17.79], [-3.637, -3.1, 17.833], [-5.938, 2.659, 18.699], [-2.861, 5.375, 18.688], [-5.158, -1.308, 18.77], [-2.086, 1.365, 18.706], [-6.707, 0.446, 19.532], [-3.629, 3.152, 19.53], [-5.921, -3.538, 19.49], [-2.833, -0.852, 19.545], [-1.324, 3.538, 20.371], [-4.388, 0.918, 20.321], [-0.498, -0.431, 20.333], [-3.62, -3.029, 20.376], [-2.074, 1.318, 21.235], [-5.174, -1.28, 21.266], [-2.841, 5.371, 21.257], [-5.9, 2.716, 21.212], [-6.727, 0.54, 22.134], [-3.546, 3.154, 22.1], [-5.916, -3.515, 22.082], [-2.866, -0.919, 22.162]]}}], "notes_on_the_results": {"notes": ["the search could add or remove atoms at the chemical potentials given, as if from a reservoir, and the interface energy includes what that gained; had the two crystals been their only source, with pure elements left over, the same cells would give 2.52 J/m², or less if those elements reacted in turn"]}, "run_times": ["structure search with the learned potential PET-MAD (200 atoms): 758 s on 16 vCPUs (AMD EPYC).", "r²SCAN relaxation in our DFT code (200 atoms): 167 s on 16 vCPUs (AMD EPYC).", "r²SCAN single point in our DFT code (200 atoms): 1,463 s on 16 vCPUs (AMD EPYC)."]}